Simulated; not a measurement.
{"formula": "MnPd6As", "space_group": "P4/mmm", "property": "electric field gradients and quadrupole couplings", "method": {"name": "r²SCAN", "program": "dft", "known_error": "In our tests on 74 crystals, none a known magnet or with a U, 83 quadrupole couplings lay typically 10% from the measured ones, but small ones can be far off, and in four salts with nearly degenerate d orbitals Fe's Mössbauer splittings were mostly 1.6 to 3 times too large."}, "notes": ["The gradients are for atoms at rest. Vzz is the tensor's principal value of largest size. A coupling is the size of eQVzz/h, for the isotope's tabulated quadrupole moment Q (Stone, IAEA, INDC(NDS)-0833, 2021). A site's number counts its element's sites in the structure's order.", "The gradients are those of the magnetic state, whose order, uneven filling of the orbitals or slight distortion can give a site a gradient or an asymmetry that the structure's symmetry forbids. Where it makes a site's atoms differ, the largest is given. An NQR line leaves out the hyperfine field of that order, which would split it.", "The remaining notes are on the crystal's structure and ground state.", "r²SCAN can give a metal moments that are too large, or that the real one lacks, and can choose the wrong order."], "caution": "Some of these results are doubtful; see the notes after them.", "structure": {"cell": {"a": 3.9, "c": 7.873}, "sites": [["Mn", "1a", 0, 0, 0], ["Pd", "1c", 0.5, 0.5, 0], ["Pd", "1d", 0.5, 0.5, 0.5], ["Pd", "4i", 0, 0.5, 0.2507], ["As", "1b", 0, 0, 0.5]], "relaxed_in": "r²SCAN", "starting_structure": "a calculated one from the Alexandria database"}, "values": {"sites": {"Mn": {"Vzz_1e21_V_per_m2": 0.43, "asymmetry": 0.0, "isotope": "55Mn", "quadrupole_coupling_size_MHz": 3.42, "highest_NQR_line_MHz": 1.03}, "Pd1": {"Vzz_1e21_V_per_m2": null}, "Pd2": {"Vzz_1e21_V_per_m2": null}, "Pd3": {"Vzz_1e21_V_per_m2": null}, "As": {"Vzz_1e21_V_per_m2": 0.65, "asymmetry": 0.0, "Vzz_axis": "along c", "isotope": "75As", "quadrupole_coupling_size_MHz": 4.92, "highest_NQR_line_MHz": 2.46}}}, "ground_state": {"method": "r²SCAN", "program": "dft", "energy_above_hull_meV_per_atom": 105, "magnetic_order": "ferromagnetic"}, "notes_on_the_results": {"notes": ["In 10²¹ V/m², Vzz comes out as −2.15 (asymmetry 0.00) at Pd1, −7.89 (asymmetry 0.00) at Pd2 and −5.22 (asymmetry 0.22) at Pd3. That isn't given as a value, since it's what is left of large parts that cancel, on which our codes have disagreed.", "By Löwdin's projections, As's p orbital along the axis of Vzz holds 1.10 electrons, and the two across it 1.09 each on average. These counts move charge from anions to cations, so they compare only between sites with like neighbours, and to about 0.03 electron. In our tests an imbalance of under 0.2 electron followed the gradient poorly.", "At Mn, a coarser mesh of k-points may change the gradient by up to a quarter, or by 0.04 × 10²¹ V/m² where it is small."]}, "run_times": {"this_property": ["r²SCAN single point with electric field gradients, 2 runs (8 atoms, spin-polarised): 31 s (1,536 k-points) and 53 s (3,150 k-points) on 16 vCPUs (AMD EPYC).", "r²SCAN single point (8 atoms, 784 k-points, spin-polarised): 83 s on 4 vCPUs (AMD EPYC).", "Together these used 28 vCPU-minutes."]}}